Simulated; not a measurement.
{"formula": "Ti2VFe", "space_group": "P4/mmm", "property": "optical response and colour of a metal", "method": {"name": "r²SCAN", "program": "dft", "known_error": "In our tests on 21 metals, its reflectance near 633 nm missed the measured one by 4 percentage points in the median, but by 19 to 28 in copper, TiN and AuAl₂, and in an earlier test by 38 in VN."}, "notes": ["The spectrum is that of independent particles, without local fields or spin–orbit coupling. The free electrons' damping isn't calculated, but taken as 0.1 eV. The transitions between bands are smeared by 0.1 eV, and their lifetimes, which would smooth peaks and dips, are left out.", "A reflectance is a flat surface's at normal incidence, and the colour is that of its mirror reflection in daylight. They and ε are means over polarisations. The film is free-standing and has that mean ε, and the sunlight is AM1.5G. The sphere is far smaller than the wavelength, and a value for a range is a mean over photon energy. The dip is the lowest clear local minimum from 390 to 750 nm, and its place is only rough.", "These are the figures of the magnetic order that is given, and can change much with that order. The plasma energy and colour can be far off if the moments are false.", "The lowest plasmon is taken as the first energy at which ε₁ rises through zero with an ε₂ under 2, or under 5 if that zero is sharp. The strongest peak of energy loss can lie far higher. Over 8 eV ε₁ often grazes zero, so the plasmon can be many eV wide, and another zero could have counted. Its energy hasn't been tested against measurement.", "The remaining notes are on the crystal's structure and ground state.", "r²SCAN puts the magnetic metals Cr, Fe and Co too low in energy beside many of their compounds, so one that has been made can seem unstable, most of all where that element is among its competing phases.", "r²SCAN can give a metal moments that are too large, or that the real one lacks, and can choose the wrong order."], "structure": {"cell": {"a": 3.03, "c": 6.236}, "sites": [["Ti", "2g", 0, 0, 0.2675], ["V", "1c", 0.5, 0.5, 0], ["Fe", "1d", 0.5, 0.5, 0.5]], "relaxed_in": "r²SCAN", "starting_structure": "a calculated one from the Alexandria database"}, "values": {"unscreened_plasma_energy_of_free_electrons_eV": 2.99, "least_unscreened_plasma_energy_over_polarisations_eV": 2.75, "polarisation_of_plasmon_and_onset": "across c", "lowest_plasmon_eV": 9.71, "interband_onset_eV": null, "reflectance_percent": {"450 nm": 53, "550 nm": 54, "633 nm": 56, "650 nm": 57}, "permittivity_at_633_nm": {"ε1": 5.2, "ε2": 27}, "dip_in_reflectance": {"wavelength_nm": 390, "reflectance_percent": 50}, "interband_ε2": {"0.5 eV": 25, "0.75 eV": 19, "1 eV": 26, "1.25 eV": 34, "1.5 eV": 38, "2 eV": 27, "3 eV": 21, "5 eV": 9.4}, "colour_CIELAB": {"L*": 79, "a*": 2, "b*": 1, "C*": 3}, "sunlight_absorbed_by_an_opaque_piece_percent": 44, "daylight_through_a_10_nm_film_percent": 18, "width_of_hyperbolic_range_eV": 0.0, "absorption_of_a_small_sphere_in_water_um2_per_um3": {"400 to 700 nm": 10, "700 to 1350 nm": 2.9}, "mean_interband_ε2_from_800_to_2500_nm": 28}, "ground_state": {"method": "r²SCAN", "program": "dft", "energy_above_hull_meV_per_atom": 18, "magnetic_order": "antiferromagnetic"}, "notes_on_the_results": {"notes": ["The free electrons' plasma energy is 2.99 eV (3.1 across c and 2.7 along c). The plasmon is given for light polarised across c, where the crystal conducts best. That polarisation's ε₁ first rises through zero at 0.63 eV, but with an ε₂ of 26 that is too damped to count as a plasmon. The lowest zero that is sharp, or has little loss, is the plasmon at 9.71 eV.", "Up to 8 eV, the mean ε₂ of the transitions between bands has local peaks of 38 at 1.5 eV, 28 at 3.6 eV and 4.3 at 7.4 eV. For light polarised across c, the ε₂ of the transitions between bands is already over 1 at 0.3 eV, the lowest energy that is looked at, so no onset is given. A clear window, in which it stays under 1 just above the plasmon, is looked for only where the plasmon lies under 5 eV.", "The absorption of a small sphere of it in water has no strong, clear peak between 0.5 and 5 eV, but rises to 42 μm² per μm³ by 5 eV. The sphere's plasmon needs ε₁ near −3.5 and a small ε₂.", "From 1.80 eV to 1.88 eV, ε₁ is negative for one polarisation and positive for another, and that is the widest of several such stretches. But to count as hyperbolic it has to be larger in size than ε₂ in both, and no such range is 0.05 eV wide. Within that stretch it comes nearest at 1.84 eV, where ε is −0.66 + 31i across c and 12 + 29i along c."]}, "run_times": {"this_property": ["r²SCAN single point with independent-particle optics (8 atoms, 768 k-points, 76 empty bands, k·p interpolation between the k-points, spin-polarised): 27 min on 4 vCPUs (Intel Xeon)."]}}